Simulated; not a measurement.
{"formula": "Zn2VN3", "space_group": "Cmc2_1", "property": "point defect", "of": {"defect": "Li on Zn's site"}, "method": {"name": "DD-RSH-CAM supercell at one k-point, with the atoms held where r²SCAN left them after a search in PBEsol, and corrected for its size", "program": "VASP 6.6.1, with our DFT code for the band gap and the permittivities, and pydefect 0.10.1 for the correction", "known_error": "Four deep acceptors' levels were 0.4 to 1.2 eV deeper than measured."}, "notes": ["Charges from +1 to −1 were calculated, in a supercell of 72 atoms whose images lie 9.5 Å apart. There, at one mean-value k-point, away from Γ, VASP relaxed nine defect structures with PBEsol, and then, with r²SCAN, the best at each charge that the defect held. A relaxation stops, often at its first step in the second functional, once it is predicted to gain under 4 meV more in the first or 8 meV in the second, and that gain is counted. One that runs out of steps may have up to 50 meV left. The size correction (after Kumagai and Oba) uses a static permittivity of 14.6 to 17.3 by axis.", "VASP then ran DD-RSH-CAM on four of the defect's structures and on the perfect cell, with the atoms held. Those are the states that were stable in r²SCAN or might become so, and the hybrid hasn't tested any other charge. The valence-band top is the perfect cell's highest level, moved by r²SCAN's step from its k-point to the true top, and the gap of 2.8 eV is DD-RSH-CAM's by our DFT code. DD-RSH-CAM's share of exact exchange falls from 100% at short range to 12% at long range, which is the inverse of the crystal's electronic permittivity, and is half way between at 0.3 Å. Where a band edge is made of d levels whose shell isn't full, DD-RSH-CAM's gap can be far too wide: by 1 to 3 eV in the monoxides from MnO to NiO (Liu et al., 2020, J. Phys.: Condens. Matter 32, 015502). In our tests it is 0.7 eV too wide in TiO₂, whose shell is empty, and in LiCoO₂, whose cobalt has no moment, it is 6.5 eV where HSE06 gives 4.2.", "The remaining notes are on the crystal's structure and ground state.", "The gap in r²SCAN is typically 20 to 30% too narrow, by our tests."], "caution": "Some of these results are doubtful; see the notes after them.", "values": {"stable_charges": null, "transition_levels": null}, "structure": {"cell": {"a": 9.475, "b": 5.555, "c": 5.225}, "sites": [["Zn", "8b", 0.1665, 0.1642, 0], ["V", "4a", 0, 0.337, 0.4885], ["N", "4a", 0, 0.3548, 0.8453], ["N", "8b", 0.1524, 0.1803, 0.3869]], "relaxed_in": "r²SCAN", "starting_structure": "a calculated one from the Materials Project"}, "ground_state": {"method": "r²SCAN", "program": "our DFT code", "energy_above_hull_meV_per_atom": 0, "magnetic_order": "none"}, "notes_on_the_results": {"notes": ["Its levels in DD-RSH-CAM aren't settled, since at a charge of 0 a carrier has a wide orbital, which in so small a cell gains up to 0.2 eV too much by exchange with itself.", "Counting from the valence-band top, the study from r²SCAN's energies, in HSE06's gap of 2.3 eV, has (0/−1) shallow, about 0.057 eV from the valence-band top by a hydrogen-like model.", "These further numbers aren't settled. By DD-RSH-CAM's own states, at +1, 0 and −1, (0/−1) lies 0.31 eV above the valence-band top. The energy of so spread a hole depends on the cell. At its one k-point, the perfect crystal's highest filled level lies 0.15 eV below the valence-band top, and the hole gains up to 0.24 eV by exchange with itself."]}, "run_times": {"this_property": ["Our DFT code, r²SCAN DFPT permittivity and Born charges with their ground state (12 atoms, 5×5×5 k-mesh, further k-points of its own for the field's response): 53 s on 4 vCPUs (Intel Xeon Platinum 8259CL).", "Our DFT code, RPA@r²SCAN dielectric matrix at one q-point with its ground state (12 atoms, 4 k-points, 1,234 empty bands, 150 eV screening cutoff): 16 s on 16 vCPUs (AMD EPYC).", "Our DFT code, DD-RSH-CAM single point (12 atoms, 5×5×5 k-mesh): 47 s on 16 vCPUs (AMD EPYC).", "Our DFT code, DD-RSH-CAM's screened stand-in single point with band energies (12 atoms, 5×5×5 k-mesh, bands at 5 k-points): 1.8 min on 16 vCPUs (AMD EPYC).", "Our DFT code, r²SCAN single point (12 atoms, 72 k-points): 14 s on 4 vCPUs (Intel Xeon).", "Our DFT code, HSE06 single point with band energies (12 atoms, 5×5×5 k-mesh, bands at 5 k-points): 86 s on 16 vCPUs (AMD EPYC).", "Our DFT code, r²SCAN single point with band energies (12 atoms, 126 k-points, bands at 4 k-points): 11 s on 4 vCPUs (Intel Xeon 6975P-C).", "Our DFT code, r²SCAN DFPT Γ-point phonons, permittivity and Born charges with their ground state (12 atoms, 5×5×5 k-mesh, further k-points of its own for the field's response): 2.1 min on 4 vCPUs (Intel Xeon 6975P-C).", "pydefect, finite-size charge corrections, 14 runs: 2 to 3 s each on 4 vCPUs, summing to 30 s.", "Its runs, timed or not, include those on the perfect crystal, and the semilocal search for the defect's structures."]}}